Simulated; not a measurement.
{"formula": "Ca5Sb2As", "space_group": "Pnma", "property": "relaxed structure and formation energy", "method": {"name": "r²SCAN+rVV10", "program": "dft", "known_error": "On compounds with a large volume per atom in our tests, it missed measured formation enthalpies by 0.06 eV per atom and volumes by 1.7% on average. Its competing phases and elements may have used any of our builds. Put on one zero, their energies agreed within 0.13 meV per atom in nine of ten, but about one magnetic run in fifty ended in another state."}, "notes": ["A learned potential took the relaxation's first steps, and DFT finished it. No distortion of lower symmetry was looked for, except any that an order of spins or orbitals brings, so the crystal may be unstable against one.", "The values with spin–orbit coupling rest on a further run, with no atom moved and the spins started along c. All the others leave it out.", "A label such as Ca1 counts that element's sites, in the structure's order.", "The formation energy is relative to fcc Ca, rhombohedral Sb and grey As.", "Our list of phases has no other structure of this formula, so none was compared.", "Its gap is called direct or indirect in the zone of the magnetic cell, which is twice as large as the crystal's primitive cell and folds its bands.", "r²SCAN+rVV10 can choose the wrong magnetic order, or give one to a crystal that really has none."], "caution": "Some of these results are doubtful; see the notes after them.", "structure": {"cell": {"a": 12.34, "b": 9.287, "c": 8.107}, "sites": [["Ca", "4c", 0.0034, 0.25, 0.0426], ["Ca", "4c", 0.2176, 0.25, 0.3316], ["Ca", "4c", 0.2945, 0.25, 0.8605], ["Ca", "8d", 0.0721, 0.0389, 0.6872], ["Sb", "8d", 0.1712, 0.5118, 0.0678], ["As", "4c", 0.4846, 0.25, 0.0748]], "relaxed_in": "r²SCAN+rVV10", "before_relaxation": {"source": "a guess, made by putting other elements into another crystal's structure, and relaxing or resizing it with learned potentials", "space_group": "Pnma", "cell": {"a": 12.56, "b": 9.31, "c": 8.123}, "sites": [["Ca", "4c", 0.0013, 0.25, 0.0474], ["Ca", "4c", 0.2155, 0.25, 0.3309], ["Ca", "4c", 0.2994, 0.25, 0.8567], ["Ca", "8d", 0.0759, 0.0352, 0.6852], ["Sb", "8d", 0.1703, 0.5089, 0.0617], ["As", "4c", 0.4882, 0.25, 0.0675]]}}, "values": {"formation_energy_eV_per_atom": -1.269, "energy_above_hull_meV_per_atom": 0, "cohesive_energy_eV_per_atom": 3.73, "band_gap_eV": 0.75, "gap_is_direct": false, "least_direct_gap_eV": 0.78, "density_g_per_cm3": 3.71, "volume_Å3_per_atom": 29.03, "magnetic_order": "antiferromagnetic", "kind_of_order_is_decided_in_this_method": true, "net_moment_μB_per_formula_unit": 0.0, "formation_energy_with_spin_orbit_eV_per_atom": -1.268, "band_gap_with_spin_orbit_eV": 0.75, "dimensions_of_bonding": 3, "is_polar": false, "nearest_neighbours_Å": {"Ca–As": 2.92, "Ca–Sb": 3.2}, "neighbours": {"Ca1": "1 As at 3.11 Å and 4 Sb (2 at 3.20 and 2 at 3.21 Å)", "Ca2": "1 As at 2.97 Å and 4 Sb (2 at 3.23 and 2 at 3.29 Å)", "Ca3": "1 As at 2.92 Å and 4 Sb (2 at 3.27 and 2 at 3.32 Å)", "Ca4": "2 As at 2.92 and 3.09 Å, 3 Sb (1 at 3.32, 1 at 3.35 and 1 at 3.61 Å) and 4 Ca (3 at 3.59 and 1 at 3.65 Å)", "Sb": "9 Ca at 3.20 to 3.61 Å", "As": "7 Ca at 2.92 to 3.11 Å"}, "shortest_distances_of_other_pairs_Å": {"Ca–Ca": 3.53}, "lowest_mixture_of_other_formulas": [{"formula": "Ca5Sb3", "space_group": "Pnma", "share_of_atoms": 0.667, "formation_energy_eV_per_atom": -1.196, "structure_is_from": "the Materials Project"}, {"formula": "Ca5As3", "space_group": "P6_3/mcm", "share_of_atoms": 0.333, "formation_energy_eV_per_atom": -1.325, "structure_is_from": "the Materials Project"}], "energy_above_that_mixture_meV_per_atom": -30}, "notes_on_the_results": {"notes": ["The hull is built from a list of measured and predicted phases of these elements, in the same method. Most of those were relaxed by a learned potential and then loosely by DFT, which in a few left the potential's cell as it was. Unlike the crystal, the competing phases and elements weren't searched for opposed orders of spins that no one atom holds, which could lower some of them.", "The relaxed crystal is itself among the listed phases, one built by analogy with a form of Sr₅Sb₂As.", "Each spin is spread over several atoms or lies between them. The spin density's absolute value adds up to 0.94 μB per formula unit, and the moments within atomic spheres, without their signs, to 0.24. The state that counts as parallel spins has a net moment of 1.00 μB per formula unit.", "Where a spin is spread over several atoms, as here, the gap in r²SCAN+rVV10 was typically about half of HSE06's in our tests.", "Another opposed order of its spins, which wasn't relaxed, may lie as low, and would have somewhat different moments and bands."]}, "run_times": {"relaxation_and_ground_state": ["The learned potential PET-MAD, first guess at the structure, which DFT may not use (32 atoms): 12 s on 4 vCPUs (AMD EPYC).", "r²SCAN+rVV10 single point, 18 runs: from 13 s (32 atoms, 18 k-points, light settings) to 50 s (32 atoms, 18 k-points, spin-polarised, light settings) on 16 vCPUs, summing to 8.6 min.", "r²SCAN+rVV10 relaxation, 3 runs (32 atoms): from 37 s (54 k-points, 2 steps) to 3.1 min (24 k-points, spin-polarised, 5 steps) on 16 vCPUs (Intel Xeon), summing to 4.4 min.", "r²SCAN+rVV10 single point, 23 runs (spin-polarised): from 28 s (32 atoms, 8 k-points, light settings) to 6.9 min (32 atoms, 54 k-points) on 4 vCPUs (Intel Xeon), summing to 58 min.", "r²SCAN+rVV10 single point, 7 runs (64 atoms, spin-polarised): from 2.8 min (3×3×3 k-mesh) to 6.5 min (4×4×4 k-mesh) on 16 vCPUs (Intel Xeon), summing to 32 min.", "r²SCAN+rVV10 single point with band energies, 3 runs (64 atoms, spin-polarised): from 1.9 min (9 k-points, bands at 11 k-points) to 30 min (3×3×3 k-mesh, bands at 58 k-points) on 16 vCPUs (Intel Xeon), summing to 44 min.", "r²SCAN+rVV10+SOC single point with band energies (64 atoms, 9 k-points, bands at 11 k-points): 3.9 h on 16 vCPUs (Intel Xeon).", "Together these used 90 vCPU-hours."]}}